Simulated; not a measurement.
{"formula": "Cs2NaAlF6", "space_group": "R-3m", "property": "Seebeck coefficient against doping and temperature", "of": {"carriers": "electrons"}, "method": {"name": "Boltzmann equation at a constant relaxation time, on HSE06's bands with spin–orbit coupling", "program": "The DFT code and BoltzTraP2 26.3.1", "known_error": "In our only tests with gaps over 1 eV in r²SCAN, on three oxides and TiCoSb, whose gaps reach 2.2 eV, it fell short of all 14 measured coefficients, typically by a third. Our tests had bands that were fitted to HSE06's levels at fewer k-points. Our checks add no k-points between the lines that a note describes, so a value can occasionally be off by several times what they show, above all where many bands cross near an edge, as in a supercell."}, "notes": ["Each mass is that of one parabolic band with as many electrons and the same conductivity or Seebeck coefficient.", "The values without an axis are for grains of all orientations side by side.", "While one sign of carrier conducts, the coefficient depends on how the relaxation time changes with energy, and not on its length. The second set of values has scattering in proportion to the density of states, which in doped crystals missed measurements by more, nearly always falling short, and sometimes had the wrong sign.", "The highest power factor is sought among the dopings of 10¹⁷ to 10²¹ per cm³ that give the coefficient the carriers' own sign, and leave the Fermi level within 0.5 eV of the gap.", "Doping only moves the Fermi level in the static crystal's bands, which is crude at 10²¹ per cm³. Phonon drag and polarons are left out, and whether the crystal can be so doped or so heated isn't calculated.", "The remaining notes are on the crystal's structure and ground state.", "The gap of a halide in r²SCAN is typically 25 to 35% too narrow, by our tests."], "caution": "Some of these results are doubtful; see the notes after them.", "structure": {"cell": {"a": 6.168, "c": 29.746}, "sites": [["Cs", "6c", 0, 0, 0.128], ["Cs", "6c", 0, 0, 0.2808], ["Na", "6c", 0, 0, 0.402], ["Al", "3a", 0, 0, 0], ["Al", "3b", 0, 0, 0.5], ["F", "18h", 0.1368, 0.8632, 0.4635], ["F", "18h", 0.1411, 0.8589, 0.035]], "relaxed_in": "r²SCAN", "starting_structure": "a measured one from the Crystallography Open Database"}, "values": {"net_doping_per_cm3": [1e+18, 1e+19, 1e+20, 1e+21], "seebeck_coefficient_microvolt_per_K": {"300 K": [-395, -205, -64, null], "600 K": [-485, -290, -118, null], "900 K": [-538, -341, -158, null]}, "seebeck_coefficient_with_scattering_by_density_of_states_microvolt_per_K": {"300 K": [-351, -165, -41, null], "600 K": [-438, -244, -81, null], "900 K": [-488, -292, -115, null]}, "seebeck_coefficient_by_axis_microvolt_per_K": {"a": {"300 K": [-395, -205, -64, null], "600 K": [-486, -290, -118, null], "900 K": [-539, -342, -160, null]}, "c": {"300 K": [-395, -205, -64, null], "600 K": [-485, -289, -116, null], "900 K": [-535, -338, -154, null]}}, "conductivity_over_relaxation_time_1e18_per_ohm_m_s": {"300 K": [0.059, 0.59, 5.7, null], "600 K": [0.058, 0.58, 5.6, null], "900 K": [0.056, 0.56, 5.4, null]}, "conductivity_over_relaxation_time_by_axis_1e18_per_ohm_m_s": {"a": {"300 K": [0.059, 0.58, 5.6, null], "600 K": [0.057, 0.57, 5.5, null], "900 K": [0.055, 0.55, 5.4, null]}, "c": {"300 K": [0.061, 0.61, 5.8, null], "600 K": [0.06, 0.59, 5.7, null], "900 K": [0.057, 0.57, 5.5, null]}}, "fermi_level_above_the_conduction_band_bottom_eV": {"300 K": [-0.05, 0.02, 0.16, null], "600 K": [-0.16, -0.04, 0.15, null], "900 K": [-0.29, -0.11, 0.12, null]}, "conductivity_mass_in_electron_masses": {"300 K": [0.47, 0.48, 0.5, null], "600 K": [0.49, 0.49, 0.51, null], "900 K": [0.5, 0.5, 0.52, null]}, "seebeck_mass_in_electron_masses": {"300 K": [0.47, 0.47, 0.47, null], "600 K": [0.47, 0.47, 0.47, null], "900 K": [0.47, 0.47, 0.47, null]}, "highest_power_factor_over_relaxation_time_1e10_W_per_m_K2_s": {"300 K": 2.8, "600 K": 7.8, "900 K": 14}, "doping_at_that_power_factor_per_cm3": {"300 K": 3e+19, "600 K": 7e+19, "900 K": 1e+20}, "seebeck_coefficient_at_that_power_factor_microvolt_per_K": {"300 K": -131, "600 K": -137, "900 K": -142}, "gap_of_these_bands_eV": 9.18}, "ground_state": {"method": "r²SCAN", "program": "dft", "energy_above_hull_meV_per_atom": 0, "magnetic_order": "none"}, "notes_on_the_results": {"notes": ["HSE06's levels were calculated at every k-point. A rough fit to them, from r²SCAN's bands, served only to choose the first of those k-points.", "The bands have a gap of 9.18 eV, against a gap of 7.97 eV in r²SCAN with spin–orbit coupling.", "Within 0.3 eV of their bottom, the conduction bands have minima at Γ (one valley).", "The sums count the calculated bands' states within 1.2 eV of the band edges, with BoltzTraP2's limit on the Fermi function's argument (fd._FD_XMAX) set to 60. For the second set, our script finds the mean squared velocity at each energy in bins of 0.005 meV, on up to eight randomly shifted k-meshes.", "BoltzTraP2 interpolated the bands from 146 k-points that symmetry leaves distinct, and misses further points near the edges by about 1 meV. The crystal's lattice planes lie up to 9.9 Å apart, so each k-point near a band edge was put on a line of 12 across the zone, at right angles to those planes. As a check, the sums were repeated with lines of half as many, and with a Fourier series that is smoother from one line to the next, each time with other random shifts. That changes the given tables of Seebeck coefficients and conductivities by 1% or less, with a coefficient's size taken as at least 86 μV/K and at most 500.", "A null Seebeck coefficient at one doping is where the Fermi level would lie over 0.5 eV beyond the gap, which wasn't calculated.", "The remaining notes are on the crystal's structure and ground state.", "Learned potentials relaxed some other structures of this formula and put them higher, and DFT didn't calculate them, so one may still be lower."]}, "run_times": {"this_property": ["r²SCAN+SOC single point with band energies, 4 runs (20 atoms, 32 k-points): from 10 s (bands at 22 k-points) to 37 s (bands at 48 k-points) on 16 vCPUs, summing to 77 s.", "Gaussian-process model of a hybrid's correction to the bands, 3 runs: 1 to 2 s each on 4 vCPUs (AMD EPYC), summing to 4 s.", "HSE06+SOC single point with band energies, 3 runs (20 atoms, 16 k-points, light settings): from 1.7 min to 2.6 min (both of those: bands at 9 k-points) on 32 vCPUs (Intel Xeon), summing to 6.5 min.", "HSE06+SOC single point with band energies, 5 runs (20 atoms, 16 k-points, light settings): from 66 s (bands at 6 k-points) to 11 min (bands at 43 k-points) on 32 vCPUs (Intel Xeon), summing to 31 min.", "BoltzTraP2, band interpolation and Boltzmann transport, 3 runs (20 atoms, 24 bands): from 48 s to 60 s (both of those: 146 irreducible k-points) on 4 vCPUs (AMD EPYC), summing to 2.8 min.", "BoltzTraP2, band interpolation and search for valleys (20 atoms, 24 bands, 60 irreducible k-points): 5 s on 4 vCPUs (AMD EPYC).", "Together these used 20 vCPU-hours."]}}